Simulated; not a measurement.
{"formula": "Ag2BeSnSe4", "space_group": "I-4", "property": "band gap under pressure", "method": {"name": "r²SCAN+rVV10, from cells of slightly less and more volume with the shape and atoms relaxed, at 0 K", "program": "dft", "known_error": "In our tests of r²SCAN on nine mostly stiff crystals without moments, the gap's dE/d ln V was on average 1.0 eV from the measured one and its dE/dP 7 meV per GPa, though a soft crystal's error per GPa can be many times that."}, "notes": ["The slopes leave out spin–orbit coupling, which can change them.", "The remaining notes are on the crystal's structure and ground state.", "r²SCAN+rVV10 puts Cu's and Ag's filled d levels too high, so such a compound's gap is typically 0.6 to 1.1 eV too narrow, and can close."], "structure": {"cell": {"a": 5.966, "c": 10.841}, "sites": [["Ag", "2a", 0, 0, 0], ["Ag", "2c", 0, 0.5, 0.25], ["Be", "2b", 0, 0, 0.5], ["Sn", "2d", 0, 0.5, 0.75], ["Se", "8g", 0.216, 0.227, 0.6126]], "relaxed_in": "r²SCAN+rVV10", "starting_structure": "a calculated one from the Alexandria database"}, "values": {"gap_slope_with_pressure_meV_per_GPa": 34.7, "gap_slope_with_log_volume_eV": -2.06, "least_direct_gap_slope_with_log_volume_eV": -2.06, "hydrostatic_bulk_modulus_GPa": 59.3}, "ground_state": {"method": "r²SCAN+rVV10", "program": "dft", "energy_above_hull_meV_per_atom": 15, "band_gap_eV": 0.87, "band_gap_with_spin_orbit_eV": 0.83, "magnetic_order": "none"}, "notes_on_the_results": {"notes": ["With 2% less and more volume (steps of 0.02 in ln V), and the shape and atoms relaxed, the pressure changes by +1.24 and −1.13 GPa, which is a bulk modulus of 59.3 GPa. Each 1% of volume changes a by 0.27% and c by 0.47%.", "The r²SCAN+rVV10 gap changes by +42 meV when squeezed and by −41 meV when stretched, so dE/d ln V is −2.06 eV and dE/dP is 34.7 meV per GPa.", "The gap stays direct, so the least direct gap has nearly the same slope."]}, "run_times": {"this_property": ["r²SCAN+rVV10 relaxation in a fixed cell, 7 runs (8 atoms, 200 k-points): from 14 s (1 step) to 34 s (3 steps) on 16 vCPUs, summing to 2.5 min.", "r²SCAN+rVV10 single point with band energies, 3 runs (8 atoms, 128 k-points, bands at 44 k-points): 17 to 18 s each on 4 vCPUs (AMD EPYC), summing to 52 s.", "Together these used 43 vCPU-minutes."]}}